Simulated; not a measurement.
{"formula": "Pr3NdZr4O14", "space_group": "R-3m", "property": "Bader charges", "method": {"name": "r²SCAN, with Bader's analysis of the density", "program": "our DFT code", "known_error": "In our tests on ten compounds of lanthanides with 4f in the core, our DFT code's charge on the lanthanide was 0.03 to 0.08 e higher than VASP's, and no other element's differed by more."}, "notes": ["A Bader charge is not an oxidation state: in a salt it's usually smaller, and in an alloy it also counts how the atoms share the space.", "Our own script averages the atoms' charges, and gives any maximum of the density on a bond between two like atoms of a non-metal or metalloid to those atoms.", "The remaining notes are on the crystal's structure and ground state.", "Pr and Nd are calculated as trivalent, with their 4f electrons held in the core, so those moments and levels are left out. Their PAW files are pslibrary's, regenerated with an added f projector that was set by agreement with VASP.", "Pr's filled 4f level can really lie above the anions' bands, and narrow the gap greatly.", "The gap in r²SCAN is usually too narrow, unless a real 4f level lies inside it."], "values": {"mean_charges_e": {"Pr": 2.25, "Nd": 2.24, "Zr": 2.69, "O": -1.41}, "mean_basin_volumes_Å3": {"Pr": 17.0, "Nd": 16.5, "Zr": 10.1, "O": 14.5}}, "structure": {"cell": {"a": 7.601, "c": 18.623}, "sites": [["Pr", "9d", 0.5, 0, 0.5], ["Nd", "3a", 0, 0, 0], ["Zr", "3b", 0, 0, 0.5], ["Zr", "9e", 0.5, 0, 0], ["O", "6c", 0, 0, 0.124], ["O", "18h", 0.1388, 0.8612, 0.4444], ["O", "18h", 0.1391, 0.8609, 0.6942]], "relaxed_in": "r²SCAN", "starting_structure": "a guess, made by putting other elements into another crystal's structure, and relaxing or resizing it with learned potentials"}, "ground_state": {"method": "r²SCAN", "program": "our DFT code", "energy_above_hull_meV_per_atom": 0, "magnetic_order_without_4f_moments": "none"}, "run_times": {"this_property": ["Our DFT code, r²SCAN single point with Bader charges (22 atoms, 5×5×5 k-mesh): 28 s on 4 vCPUs (Intel Xeon)."]}}